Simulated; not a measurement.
{"formula": "InAlP2", "space_group": "I-42d", "property": "point defect", "of": {"defect": "In on Al's site"}, "method": {"name": "DD-RSH-CAM supercell at one k-point, with the atoms held where r²SCAN left them after a search in PBEsol, and corrected for its size", "program": "VASP 6.6.1, with our DFT code for the band gap and the permittivities, and pydefect 0.10.1 for the correction", "known_error": "This sort of defect wasn't checked systematically, but donors' levels deeper than 0.1 eV were 0.4 eV from measured ones on average, and anion vacancies' 0.2 eV."}, "notes": ["Charges from +2 to −2 were calculated, in a supercell of 48 atoms whose images lie 10.6 Å apart. There, at one mean-value k-point, away from Γ, VASP relaxed twelve defect structures with PBEsol, and then, with r²SCAN, the best at each charge that the defect held. A relaxation stops, often at its first step in the second functional, once it is predicted to gain under 4 meV more in the first or 8 meV in the second, and that gain is counted. One that runs out of steps may have up to 50 meV left. The size correction (after Kumagai and Oba) uses a static permittivity of 10.9 to 11.1 by axis.", "An electron that might trap itself beside it wasn't sought. Only the nearest neighbours are listed, so longer bonds may be left out.", "The remaining notes are on the crystal's structure and ground state.", "The gap in r²SCAN is typically 20 to 30% too narrow, by our tests."], "structure": {"cell": {"a": 5.691, "c": 11.327}, "sites": [["In", "4a", 0, 0, 0], ["Al", "4b", 0, 0, 0.5], ["P", "8d", 0.2773, 0.25, 0.125]], "relaxed_in": "r²SCAN", "starting_structure": "a calculated one from the Alexandria database"}, "values": {"host_band_gap_eV": 2.47, "stable_charges": [0], "transition_levels": []}, "ground_state": {"method": "r²SCAN", "program": "our DFT code", "energy_above_hull_meV_per_atom": 0, "magnetic_order": "none"}, "notes_on_the_results": {"notes": ["VASP then ran DD-RSH-CAM on one of the defect's structures and on the perfect cell, with the atoms held. Those are the states that were stable in r²SCAN or might become so, and the hybrid hasn't tested any other charge. The valence-band top is the perfect cell's highest level, moved by r²SCAN's step from its k-point to the true top, and the gap of 2.5 eV is DD-RSH-CAM's by our DFT code. DD-RSH-CAM's share of exact exchange falls from 100% at short range to 12% at long range, which is the inverse of the crystal's electronic permittivity, and is half way between at 0.4 Å.", "The defect is neutral at every Fermi level, with no level found in the gap. No positive state was found to be stable in the gap. No negative state was found to be stable in the gap.", "Counting from the valence-band top, the study from r²SCAN's energies, in HSE06's gap of 2.4 eV, has no level in the gap.", "At a charge of 0, it has 4 P at 2.52 Å, where Al had 4 P at 2.37 Å."]}, "run_times": {"this_property": ["Our DFT code, r²SCAN DFPT permittivity and Born charges with their ground state (8 atoms, 75 k-points, 7×7×7 k-mesh for the density and further k-points of its own for the field's response): 58 s on 4 vCPUs (AMD EPYC).", "Our DFT code, RPA@r²SCAN dielectric matrix at one q-point with its ground state (8 atoms, 4 k-points, 765 empty bands, 150 eV screening cutoff): 10 s on 16 vCPUs (AMD EPYC).", "Our DFT code, DD-RSH-CAM single point (8 atoms, 75 k-points): 18 s on 16 vCPUs (AMD EPYC).", "Our DFT code, DD-RSH-CAM's screened stand-in single point with band energies (8 atoms, 75 k-points, bands at 3 k-points): 39 s on 16 vCPUs (AMD EPYC).", "Our DFT code, r²SCAN single point (8 atoms, 75 k-points): 5 s on 4 vCPUs (AMD EPYC).", "Our DFT code, HSE06 single point with band energies (8 atoms, 75 k-points, bands at 3 k-points): 38 s on 16 vCPUs (AMD EPYC).", "Our DFT code, r²SCAN single point with band energies (8 atoms, 5×5×5 k-mesh, bands at 4 k-points): 6 s on 4 vCPUs (AMD EPYC).", "Our DFT code, r²SCAN DFPT Γ-point phonons, permittivity and Born charges with their ground state (8 atoms, 75 k-points, 7×7×7 k-mesh for the density and further k-points of its own for the field's response): 26 s on 16 vCPUs (AMD EPYC).", "pydefect, finite-size charge corrections, 12 runs: 2 to 3 s each on 4 vCPUs (AMD EPYC), summing to 25 s.", "Its runs, timed or not, include those on the perfect crystal, and the semilocal search for the defect's structures."]}}